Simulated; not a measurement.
{"series": "Hf0.5Zr0.5O2 with 2 Al on cation sites and 1 anion vacancy, in a cell of 32 formula units, as a (001) film", "what_changes": "the strain", "about": "These values are gathered from the members' own records, and the series may have further members that aren't given here. A pair of members is compared in the methods that have both. The methods disagree on it if two put it in opposite orders, each by more than any stated margin, and it's otherwise too close to tell if one is within that margin. Signs are counted likewise. A percentage is null where the mean size is within the margin. Agreement between methods doesn't show that they're right.", "quantities": [{"quantity": "the monoclinic (P2₁/c) phase's energy over that of the polar phase in the film's named orientation, in meV per formula unit", "methods_and_checks": ["DFT, from structures that the learned potential PET-MAD proposed. Each semilocal functional has its own relaxations, and any other method is a single point on those of r²SCAN+rVV10. A film is a bulk cell, strained from its own composition's stress-free polar phase. This phase takes its lowest orientation on that plane in r²SCAN+rVV10, while the polar one that it's set against isn't turned. The other methods mostly keep that orientation, which needn't be their lowest. The nearest checks against measurements follow, for r²SCAN+rVV10. The tetragonal phase's energy over the monoclinic's at 0 K, against the heats of that change in hot HfO2 and ZrO2: 28% too high on 2 values (mark 30%); the change is 98% off. This missed our marks. Whether the dopants with which one lab found a high remanent polarisation (Y, La, Sr, Ba, Nd, Sm and Er) favour polar over monoclinic HfO2, at 6.25%, more than those with a low one (Al, Ga, In, Mg, Co and Ni): 42 of 42 pairs go the right way. This met our marks. The order within either group wasn't tested. Which way HfO2's phases move with more Y, Sr, Ba, Mg or Ce, against experiment: 5 of 6 go the right way. This met our marks. The wrong one is Mg's."], "members": [{"member": "-3%", "r²SCAN+rVV10": -28.2, "r²SCAN": -43.4, "PBEsol": -42.1, "LDA": -28.4, "HSE06": -51.2}, {"member": "-2%", "r²SCAN+rVV10": -23.8, "r²SCAN": -38.5, "PBEsol": -39.0, "LDA": -26.1, "HSE06": -46.3}, {"member": "-1%", "r²SCAN+rVV10": -22.9, "r²SCAN": -37.1, "PBEsol": -39.1, "LDA": -26.8, "HSE06": -46.2}, {"member": "0%", "r²SCAN+rVV10": -23.6, "r²SCAN": -36.6, "PBEsol": -41.0, "LDA": -29.9, "HSE06": -46.5}, {"member": "1%", "r²SCAN+rVV10": -32.9, "r²SCAN": -50.5, "PBEsol": -49.3, "LDA": -35.7, "HSE06": -60.1}, {"member": "2%", "note": "The polar phase isn't kept in r²SCAN.", "r²SCAN+rVV10": -63.1, "PBEsol": -79.2, "LDA": -68.3, "HSE06": -88.3}, {"member": "3%", "note": "No value, as the polar phase distorted past our own limits for counting it as that phase, or changed its variant."}], "agreement": {"margin": 2.0, "all methods": {"on_each_member's_sign": {"agree": 6, "disagree": 0}, "on_each_pair's_order": {"agree": 10, "disagree": 0, "too_close_to_tell": 5}}, "PBEsol against r²SCAN+rVV10": {"on_each_member's_sign": {"agree": 6, "disagree": 0}, "on_each_pair's_order": {"agree": 11, "disagree": 0, "too_close_to_tell": 4}, "mean_difference": -15.9, "mean_absolute_difference_as_percent_of_the_mean_size": 48.9, "mean_absolute_difference_in_changes_between_members_as_percent_of_their_mean_size": 9.1}, "LDA against r²SCAN+rVV10": {"on_each_member's_sign": {"agree": 6, "disagree": 0}, "on_each_pair's_order": {"agree": 10, "disagree": 0, "too_close_to_tell": 5}, "mean_difference": -3.45, "mean_absolute_difference_as_percent_of_the_mean_size": 10.6, "mean_absolute_difference_in_changes_between_members_as_percent_of_their_mean_size": 17.3}, "HSE06 against r²SCAN+rVV10": {"on_each_member's_sign": {"agree": 6, "disagree": 0}, "on_each_pair's_order": {"agree": 12, "disagree": 0, "too_close_to_tell": 3}, "mean_difference": -24.0, "mean_absolute_difference_as_percent_of_the_mean_size": 74.1, "mean_absolute_difference_in_changes_between_members_as_percent_of_their_mean_size": 13.2}, "r²SCAN against r²SCAN+rVV10": {"on_each_member's_sign": {"agree": 5, "disagree": 0}, "on_each_pair's_order": {"agree": 7, "disagree": 0, "too_close_to_tell": 3}, "mean_difference": -14.9, "mean_absolute_difference_as_percent_of_the_mean_size": 56.8, "mean_absolute_difference_in_changes_between_members_as_percent_of_their_mean_size": 41.5}}}, {"quantity": "the tetragonal (P4₂/nmc) phase's energy over that of the polar phase in the film's named orientation, in meV per formula unit", "methods_and_checks": ["DFT, from structures that the learned potential PET-MAD proposed. Each semilocal functional has its own relaxations, and any other method is a single point on those of r²SCAN+rVV10. A film is a bulk cell, strained from its own composition's stress-free polar phase. This phase takes its lowest orientation on that plane in r²SCAN+rVV10, while the polar one that it's set against isn't turned. The other methods mostly keep that orientation, which needn't be their lowest. The nearest checks against measurements follow, for r²SCAN+rVV10. The tetragonal phase's energy over the monoclinic's at 0 K, against the heats of that change in hot HfO2 and ZrO2: 28% too high on 2 values (mark 30%); the change is 98% off. This missed our marks. Whether the dopants with which one lab found a high remanent polarisation (Y, La, Sr, Ba, Nd, Sm and Er) favour polar over monoclinic HfO2, at 6.25%, more than those with a low one (Al, Ga, In, Mg, Co and Ni): 42 of 42 pairs go the right way. This met our marks. The order within either group wasn't tested. Which way HfO2's phases move with more Y, Sr, Ba, Mg or Ce, against experiment: 5 of 6 go the right way. This met our marks. The wrong one is Mg's."], "members": [{"member": "-3%", "note": "Its own record lists a doubt. The cell that is listed as tetragonal is so only on average. It has distorted with the cell's own period, and only 65% of the Hf and Zr that could have eight bonds keep them. An undistorted tetragonal phase would lie higher.", "r²SCAN+rVV10": -22.0, "r²SCAN": -22.7, "PBEsol": -19.9, "LDA": -28.3, "HSE06": -27.1}, {"member": "-2%", "r²SCAN+rVV10": 11.5, "r²SCAN": 14.4, "PBEsol": 10.9, "LDA": -2.9, "HSE06": 11.1}, {"member": "-1%", "r²SCAN+rVV10": 14.1, "r²SCAN": 14.3, "PBEsol": 14.7, "LDA": 5.3, "HSE06": 14.4}, {"member": "0%", "note": "Its own record lists a doubt. The cell that is listed as tetragonal is so only on average. It has distorted with the cell's own period, and only 50% of the Hf and Zr that could have eight bonds keep them. An undistorted tetragonal phase would lie higher.", "r²SCAN+rVV10": 13.8, "r²SCAN": 11.8, "PBEsol": 13.0, "LDA": 9.5, "HSE06": 13.2}, {"member": "1%", "note": "Its own record lists a doubt. The cell that is listed as tetragonal is so only on average. It has distorted with the cell's own period, and only 42% of the Hf and Zr that could have eight bonds keep them. An undistorted tetragonal phase would lie higher. In r²SCAN, the tetragonal phase distorted past our own limits for counting it as that phase.", "r²SCAN+rVV10": 8.9, "PBEsol": 5.2, "LDA": 7.7, "HSE06": 3.3}, {"member": "2%", "note": "No value, as the tetragonal phase distorted past our own limits for counting it as that phase."}, {"member": "3%", "note": "No value, as the polar phase distorted past our own limits for counting it as that phase, or changed its variant."}], "agreement": {"margin": 2.0, "all methods": {"on_each_member's_sign": {"agree": 4, "disagree": 1}, "on_each_pair's_order": {"agree": 4, "disagree": 4, "too_close_to_tell": 2}}, "PBEsol against r²SCAN+rVV10": {"on_each_member's_sign": {"agree": 5, "disagree": 0}, "on_each_pair's_order": {"agree": 9, "disagree": 0, "too_close_to_tell": 1}, "mean_difference": -0.48, "mean_absolute_difference_as_percent_of_the_mean_size": 11.1, "mean_absolute_difference_in_changes_between_members_as_percent_of_their_mean_size": 16.9}, "LDA against r²SCAN+rVV10": {"on_each_member's_sign": {"agree": 4, "disagree": 1}, "on_each_pair's_order": {"agree": 6, "disagree": 2, "too_close_to_tell": 2}, "mean_difference": -7.0, "mean_absolute_difference_as_percent_of_the_mean_size": 49.8, "mean_absolute_difference_in_changes_between_members_as_percent_of_their_mean_size": 40.1}, "HSE06 against r²SCAN+rVV10": {"on_each_member's_sign": {"agree": 5, "disagree": 0}, "on_each_pair's_order": {"agree": 9, "disagree": 0, "too_close_to_tell": 1}, "mean_difference": -2.28, "mean_absolute_difference_as_percent_of_the_mean_size": 17.1, "mean_absolute_difference_in_changes_between_members_as_percent_of_their_mean_size": 21.4}, "r²SCAN against r²SCAN+rVV10": {"on_each_member's_sign": {"agree": 4, "disagree": 0}, "on_each_pair's_order": {"agree": 3, "disagree": 1, "too_close_to_tell": 2}, "mean_difference": 0.1, "mean_absolute_difference_as_percent_of_the_mean_size": 9.4, "mean_absolute_difference_in_changes_between_members_as_percent_of_their_mean_size": 14.1}}}, {"quantity": "the best-oriented polar phase's energy over that of the polar phase in the film's named orientation, in meV per formula unit", "methods_and_checks": ["DFT, from structures that the learned potential PET-MAD proposed. Each semilocal functional has its own relaxations, and any other method is a single point on those of r²SCAN+rVV10. A film is a bulk cell, strained from its own composition's stress-free polar phase. This phase takes its lowest orientation on that plane in r²SCAN+rVV10, while the polar one that it's set against isn't turned. The other methods mostly keep that orientation, which needn't be their lowest. The nearest checks against measurements follow, for r²SCAN+rVV10. The tetragonal phase's energy over the monoclinic's at 0 K, against the heats of that change in hot HfO2 and ZrO2: 28% too high on 2 values (mark 30%); the change is 98% off. This missed our marks. Whether the dopants with which one lab found a high remanent polarisation (Y, La, Sr, Ba, Nd, Sm and Er) favour polar over monoclinic HfO2, at 6.25%, more than those with a low one (Al, Ga, In, Mg, Co and Ni): 42 of 42 pairs go the right way. This met our marks. The order within either group wasn't tested. Which way HfO2's phases move with more Y, Sr, Ba, Mg or Ce, against experiment: 5 of 6 go the right way. This met our marks. The wrong one is Mg's."], "members": [{"member": "-3%", "r²SCAN+rVV10": -56.7, "r²SCAN": -54.3, "PBEsol": -54.4, "LDA": -58.1, "HSE06": -60.8}, {"member": "-2%", "r²SCAN+rVV10": -18.9, "r²SCAN": -16.7, "PBEsol": -18.5, "LDA": -21.5, "HSE06": -23.4}, {"member": "-1%", "r²SCAN+rVV10": 0.0, "r²SCAN": 0.0, "PBEsol": 0.0, "LDA": 0.0, "HSE06": 0.0}, {"member": "0%", "r²SCAN+rVV10": 0.0, "r²SCAN": 0.0, "PBEsol": 0.0, "LDA": 0.0, "HSE06": 0.0}, {"member": "1%", "r²SCAN+rVV10": -5.0, "r²SCAN": -5.0, "PBEsol": -4.7, "LDA": -4.6, "HSE06": -4.1}, {"member": "2%", "note": "The polar phase isn't kept in r²SCAN.", "r²SCAN+rVV10": -12.9, "PBEsol": -12.0, "LDA": -11.9, "HSE06": -11.9}, {"member": "3%", "note": "No value, as the polar phase distorted past our own limits for counting it as that phase, or changed its variant."}], "agreement": {"margin": 2.0, "all methods": {"on_each_member's_sign": {"agree": 4, "disagree": 0, "too_close_to_tell": 2}, "on_each_pair's_order": {"agree": 14, "disagree": 0, "too_close_to_tell": 1}}, "PBEsol against r²SCAN+rVV10": {"on_each_member's_sign": {"agree": 4, "disagree": 0, "too_close_to_tell": 2}, "on_each_pair's_order": {"agree": 14, "disagree": 0, "too_close_to_tell": 1}, "mean_difference": 0.65, "mean_absolute_difference_as_percent_of_the_mean_size": 4.2, "mean_absolute_difference_in_changes_between_members_as_percent_of_their_mean_size": 4.1}, "LDA against r²SCAN+rVV10": {"on_each_member's_sign": {"agree": 4, "disagree": 0, "too_close_to_tell": 2}, "on_each_pair's_order": {"agree": 14, "disagree": 0, "too_close_to_tell": 1}, "mean_difference": -0.433, "mean_absolute_difference_as_percent_of_the_mean_size": 5.8, "mean_absolute_difference_in_changes_between_members_as_percent_of_their_mean_size": 6.7}, "HSE06 against r²SCAN+rVV10": {"on_each_member's_sign": {"agree": 4, "disagree": 0, "too_close_to_tell": 2}, "on_each_pair's_order": {"agree": 14, "disagree": 0, "too_close_to_tell": 1}, "mean_difference": -1.12, "mean_absolute_difference_as_percent_of_the_mean_size": 11.2, "mean_absolute_difference_in_changes_between_members_as_percent_of_their_mean_size": 12.2}, "r²SCAN against r²SCAN+rVV10": {"on_each_member's_sign": {"agree": 3, "disagree": 0, "too_close_to_tell": 2}, "on_each_pair's_order": {"agree": 9, "disagree": 0, "too_close_to_tell": 1}, "mean_difference": 0.92, "mean_absolute_difference_as_percent_of_the_mean_size": 5.7, "mean_absolute_difference_in_changes_between_members_as_percent_of_their_mean_size": 5.3}}}, {"quantity": "the polar phase's gap, in eV", "methods_and_checks": ["DFT, from structures that the learned potential PET-MAD proposed. Each semilocal functional has its own relaxations, and any other method is a single point on those of r²SCAN+rVV10. A film is a bulk cell, strained from its own composition's stress-free polar phase. The gap counts a defect's level. The nearest checks against measurements follow. The HSE06 gap, against a film of Hf0.5Zr0.5O2: 6% too high on 1 value (mark 10%). This met our marks."], "members": [{"member": "-3%", "r²SCAN+rVV10": 4.17, "r²SCAN": 4.17, "PBEsol": 3.68, "LDA": 3.68, "HSE06": 5.3}, {"member": "-2%", "r²SCAN+rVV10": 4.14, "r²SCAN": 4.15, "PBEsol": 3.67, "LDA": 3.67, "HSE06": 5.27}, {"member": "-1%", "r²SCAN+rVV10": 4.1, "r²SCAN": 4.12, "PBEsol": 3.64, "LDA": 3.65, "HSE06": 5.23}, {"member": "0%", "r²SCAN+rVV10": 4.05, "r²SCAN": 4.07, "PBEsol": 3.6, "LDA": 3.61, "HSE06": 5.17}, {"member": "1%", "r²SCAN+rVV10": 3.98, "r²SCAN": 4.01, "PBEsol": 3.55, "LDA": 3.56, "HSE06": 5.11}, {"member": "2%", "note": "The polar phase isn't kept in r²SCAN.", "r²SCAN+rVV10": 3.92, "PBEsol": 3.5, "LDA": 3.49, "HSE06": 5.04}, {"member": "3%", "note": "No value, as the polar phase distorted past our own limits for counting it as that phase, or changed its variant."}], "agreement": {"margin": 0.03, "all methods": {"on_each_member's_sign": {"agree": 6, "disagree": 0}, "on_each_pair's_order": {"agree": 12, "disagree": 0, "too_close_to_tell": 3}}, "PBEsol against r²SCAN+rVV10": {"on_each_member's_sign": {"agree": 6, "disagree": 0}, "on_each_pair's_order": {"agree": 13, "disagree": 0, "too_close_to_tell": 2}, "mean_difference": -0.453, "mean_absolute_difference_as_percent_of_the_mean_size": 11.2, "mean_absolute_difference_in_changes_between_members_as_percent_of_their_mean_size": 27.0}, "LDA against r²SCAN+rVV10": {"on_each_member's_sign": {"agree": 6, "disagree": 0}, "on_each_pair's_order": {"agree": 12, "disagree": 0, "too_close_to_tell": 3}, "mean_difference": -0.45, "mean_absolute_difference_as_percent_of_the_mean_size": 11.1, "mean_absolute_difference_in_changes_between_members_as_percent_of_their_mean_size": 27.0}, "HSE06 against r²SCAN+rVV10": {"on_each_member's_sign": {"agree": 6, "disagree": 0}, "on_each_pair's_order": {"agree": 14, "disagree": 0, "too_close_to_tell": 1}, "mean_difference": 1.13, "mean_absolute_difference_as_percent_of_the_mean_size": 27.8, "mean_absolute_difference_in_changes_between_members_as_percent_of_their_mean_size": 4.5}, "r²SCAN against r²SCAN+rVV10": {"on_each_member's_sign": {"agree": 5, "disagree": 0}, "on_each_pair's_order": {"agree": 8, "disagree": 0, "too_close_to_tell": 2}, "mean_difference": 0.016, "mean_absolute_difference_as_percent_of_the_mean_size": 0.4, "mean_absolute_difference_in_changes_between_members_as_percent_of_their_mean_size": 14.9}}}, {"quantity": "the barrier to uniform reversal by the tetragonal structure, in meV per formula unit", "methods_and_checks": ["DFT, from structures that the learned potential PET-MAD proposed. Each semilocal functional has its own relaxations, and any other method is a single point on those of r²SCAN+rVV10. A film is a bulk cell, strained from its own composition's stress-free polar phase. A barrier is its top over the starting state, so it leaves out the larger climb from any lower structure on the way. Barriers have no measured values. The nearest checks against measurements follow, for r²SCAN+rVV10. The steepest slope of a uniform reversal's energy against its polarisation, on the route where it's least, against the coercive fields along c of (111) HfO2 films with Ce, Y or Zr: 7.7 times as large on 5 values (mark 50%). This missed our marks. Films switch by nuclei and moving walls."], "members": [{"member": "-3%", "r²SCAN+rVV10": 74.5, "r²SCAN": 72.7, "PBEsol": 67.1, "LDA": 66.3, "HSE06": 69.0}, {"member": "-2%", "r²SCAN+rVV10": 61.2, "r²SCAN": 60.6, "PBEsol": 55.6, "LDA": 56.6, "HSE06": 55.8}, {"member": "-1%", "r²SCAN+rVV10": 57.0, "r²SCAN": 53.6, "PBEsol": 51.4, "LDA": 53.6, "HSE06": 51.9}, {"member": "0%", "r²SCAN+rVV10": 49.1, "r²SCAN": 44.5, "PBEsol": 45.3, "LDA": 50.1, "HSE06": 44.2}, {"member": "1%", "r²SCAN+rVV10": 42.2, "r²SCAN": 35.9, "PBEsol": 39.6, "LDA": 46.3, "HSE06": 36.3}, {"member": "2%", "note": "The polar phase isn't kept in r²SCAN. Its own record lists a doubt. In r²SCAN+rVV10 the band by the tetragonal structure passes through a structure 44 meV per formula unit below both polar states. The barrier that is given counts from the start, and the climb out of that structure is larger. The structure found as the top of the route by the tetragonal structure lies no higher than an end of its path in HSE06 (25.4 meV per formula unit), so it's no top there, and isn't given as a barrier.", "r²SCAN+rVV10": 32.3, "PBEsol": 29.0, "LDA": 39.3}, {"member": "3%", "note": "No value, as the polar phase distorted past our own limits for counting it as that phase, or changed its variant."}], "agreement": {"margin": 2.0, "all methods": {"on_each_member's_sign": {"agree": 6, "disagree": 0}, "on_each_pair's_order": {"agree": 15, "disagree": 0}}, "PBEsol against r²SCAN+rVV10": {"on_each_member's_sign": {"agree": 6, "disagree": 0}, "on_each_pair's_order": {"agree": 15, "disagree": 0}, "mean_difference": -4.72, "mean_absolute_difference_as_percent_of_the_mean_size": 8.9, "mean_absolute_difference_in_changes_between_members_as_percent_of_their_mean_size": 11.9}, "LDA against r²SCAN+rVV10": {"on_each_member's_sign": {"agree": 6, "disagree": 0}, "on_each_pair's_order": {"agree": 15, "disagree": 0}, "mean_difference": -0.683, "mean_absolute_difference_as_percent_of_the_mean_size": 8.9, "mean_absolute_difference_in_changes_between_members_as_percent_of_their_mean_size": 38.6}, "r²SCAN against r²SCAN+rVV10": {"on_each_member's_sign": {"agree": 5, "disagree": 0}, "on_each_pair's_order": {"agree": 10, "disagree": 0}, "mean_difference": -3.34, "mean_absolute_difference_as_percent_of_the_mean_size": 5.9, "mean_absolute_difference_in_changes_between_members_as_percent_of_their_mean_size": 18.5}, "HSE06 against r²SCAN+rVV10": {"on_each_member's_sign": {"agree": 5, "disagree": 0}, "on_each_pair's_order": {"agree": 10, "disagree": 0}, "mean_difference": -5.36, "mean_absolute_difference_as_percent_of_the_mean_size": 9.4, "mean_absolute_difference_in_changes_between_members_as_percent_of_their_mean_size": 3.1}}}, {"quantity": "the barrier to uniform reversal across the cation planes, in meV per formula unit", "methods_and_checks": ["DFT, from structures that the learned potential PET-MAD proposed. Each semilocal functional has its own relaxations, and any other method is a single point on those of r²SCAN+rVV10. A film is a bulk cell, strained from its own composition's stress-free polar phase. A barrier is its top over the starting state, so it leaves out the larger climb from any lower structure on the way. Barriers have no measured values. The nearest checks against measurements follow, for r²SCAN+rVV10. The steepest slope of a uniform reversal's energy against its polarisation, on the route where it's least, against the coercive fields along c of (111) HfO2 films with Ce, Y or Zr: 7.7 times as large on 5 values (mark 50%). This missed our marks. Films switch by nuclei and moving walls."], "members": [{"member": "-3%", "r²SCAN+rVV10": 101.6, "r²SCAN": 111.9, "PBEsol": 101.2, "LDA": 100.1, "HSE06": 122.4}, {"member": "-2%", "r²SCAN+rVV10": 122.0, "r²SCAN": 133.0, "PBEsol": 121.7, "LDA": 119.9, "HSE06": 145.9}, {"member": "-1%", "r²SCAN+rVV10": 135.8, "r²SCAN": 148.0, "PBEsol": 135.6, "LDA": 132.6, "HSE06": 162.3}, {"member": "0%", "r²SCAN+rVV10": 146.1, "r²SCAN": 160.8, "PBEsol": 144.9, "LDA": 139.8, "HSE06": 175.5}, {"member": "1%", "r²SCAN+rVV10": 156.4, "r²SCAN": 174.0, "PBEsol": 153.6, "LDA": 144.2, "HSE06": 188.9}, {"member": "2%", "note": "The polar phase isn't kept in r²SCAN.", "r²SCAN+rVV10": 168.4, "PBEsol": 163.7, "LDA": 149.5, "HSE06": 204.4}, {"member": "3%", "note": "No value, as the polar phase distorted past our own limits for counting it as that phase, or changed its variant."}], "agreement": {"margin": 2.0, "all methods": {"on_each_member's_sign": {"agree": 6, "disagree": 0}, "on_each_pair's_order": {"agree": 15, "disagree": 0}}, "PBEsol against r²SCAN+rVV10": {"on_each_member's_sign": {"agree": 6, "disagree": 0}, "on_each_pair's_order": {"agree": 15, "disagree": 0}, "mean_difference": -1.6, "mean_absolute_difference_as_percent_of_the_mean_size": 1.2, "mean_absolute_difference_in_changes_between_members_as_percent_of_their_mean_size": 6.9}, "LDA against r²SCAN+rVV10": {"on_each_member's_sign": {"agree": 6, "disagree": 0}, "on_each_pair's_order": {"agree": 15, "disagree": 0}, "mean_difference": -7.37, "mean_absolute_difference_as_percent_of_the_mean_size": 5.3, "mean_absolute_difference_in_changes_between_members_as_percent_of_their_mean_size": 26.9}, "HSE06 against r²SCAN+rVV10": {"on_each_member's_sign": {"agree": 6, "disagree": 0}, "on_each_pair's_order": {"agree": 15, "disagree": 0}, "mean_difference": 28.2, "mean_absolute_difference_as_percent_of_the_mean_size": 20.4, "mean_absolute_difference_in_changes_between_members_as_percent_of_their_mean_size": 23.4}, "r²SCAN against r²SCAN+rVV10": {"on_each_member's_sign": {"agree": 5, "disagree": 0}, "on_each_pair's_order": {"agree": 10, "disagree": 0}, "mean_difference": 13.2, "mean_absolute_difference_as_percent_of_the_mean_size": 9.9, "mean_absolute_difference_in_changes_between_members_as_percent_of_their_mean_size": 13.7}}}, {"quantity": "the barrier on the lowest free path found, in meV per formula unit", "methods_and_checks": ["DFT, from structures that the learned potential PET-MAD proposed. Each semilocal functional has its own relaxations, and any other method is a single point on those of r²SCAN+rVV10. A film is a bulk cell, strained from its own composition's stress-free polar phase. A barrier is its top over the starting state, so it leaves out the larger climb from any lower structure on the way. On a free path the rows of atoms needn't reverse in step, so its barrier depends on the cell's size. The main method is r²SCAN+rVV10. The other methods have only the saddle that is highest in the main one. Barriers have no measured values. The nearest checks against measurements follow, for r²SCAN+rVV10. The steepest slope of a uniform reversal's energy against its polarisation, on the route where it's least, against the coercive fields along c of (111) HfO2 films with Ce, Y or Zr: 7.7 times as large on 5 values (mark 50%). This missed our marks. Films switch by nuclei and moving walls."], "members": [{"member": "-3%", "r²SCAN+rVV10": 30.8, "r²SCAN": 31.9, "PBEsol": 29.7, "LDA": 31.7, "HSE06": 34.6}, {"member": "-2%", "r²SCAN+rVV10": 33.0, "r²SCAN": 31.4, "PBEsol": 31.8, "LDA": 32.3, "HSE06": 29.7}, {"member": "-1%", "r²SCAN+rVV10": 30.6, "r²SCAN": 28.9, "PBEsol": 29.8, "LDA": 30.4, "HSE06": 27.6}, {"member": "0%", "note": "Its own record lists a doubt. The structure found as the free path's top lies no higher than an end of its path in LDA (21.2 meV per formula unit), so it's no top there, and isn't given as a barrier. The free path's top lies at 0.88 eV a cell in PET-MAD and 0.76 in r²SCAN+rVV10, where an atom has moved 0.62 Å from the path. So the search is a poor guide here, and it wasn't tested that this saddle still joins the two states.", "r²SCAN+rVV10": 23.7, "r²SCAN": 20.7, "PBEsol": 22.2, "HSE06": 19.0}, {"member": "1%", "note": "Its own record lists a doubt. In PET-MAD the free path passes through a structure 37 meV per formula unit below both polar states. The barrier that is given counts from the start, and the climb out of that structure is larger. The structure found as the free path's top lies no higher than an end of its path in HSE06 (8.6 meV per formula unit), so it's no top there, and isn't given as a barrier.", "r²SCAN+rVV10": 19.7, "r²SCAN": 12.0, "PBEsol": 13.7, "LDA": 22.1}, {"member": "2%", "note": "The polar phase isn't kept in r²SCAN. Its rows are in step at its top. Not every route had a reversed state to search towards. Its own record lists a doubt. In PET-MAD the free path passes through a structure 69 meV per formula unit below both polar states. The barrier that is given counts from the start, and the climb out of that structure is larger. The structure found as the free path's top lies no higher than an end of its path in LDA (28.6 meV per formula unit) and HSE06 (25.3 meV per formula unit), so it's no top there, and isn't given as a barrier.", "r²SCAN+rVV10": 31.2, "PBEsol": 27.7}, {"member": "3%", "note": "No value, as the polar phase distorted past our own limits for counting it as that phase, or changed its variant."}], "agreement": {"margin": 2.0, "all methods": {"on_each_member's_sign": {"agree": 6, "disagree": 0}, "on_each_pair's_order": {"agree": 9, "disagree": 1, "too_close_to_tell": 5}}, "PBEsol against r²SCAN+rVV10": {"on_each_member's_sign": {"agree": 6, "disagree": 0}, "on_each_pair's_order": {"agree": 10, "disagree": 0, "too_close_to_tell": 5}, "mean_difference": -2.35, "mean_absolute_difference_as_percent_of_the_mean_size": 8.3, "mean_absolute_difference_in_changes_between_members_as_percent_of_their_mean_size": 37.6}, "r²SCAN against r²SCAN+rVV10": {"on_each_member's_sign": {"agree": 5, "disagree": 0}, "on_each_pair's_order": {"agree": 8, "disagree": 0, "too_close_to_tell": 2}, "mean_difference": -2.58, "mean_absolute_difference_as_percent_of_the_mean_size": 11.0, "mean_absolute_difference_in_changes_between_members_as_percent_of_their_mean_size": 56.4}, "LDA against r²SCAN+rVV10": {"on_each_member's_sign": {"agree": 4, "disagree": 0}, "on_each_pair's_order": {"agree": 3, "disagree": 0, "too_close_to_tell": 3}, "mean_difference": 0.6, "mean_absolute_difference_as_percent_of_the_mean_size": 3.7, "mean_absolute_difference_in_changes_between_members_as_percent_of_their_mean_size": 25.9}, "HSE06 against r²SCAN+rVV10": {"on_each_member's_sign": {"agree": 4, "disagree": 0}, "on_each_pair's_order": {"agree": 4, "disagree": 1, "too_close_to_tell": 1}, "mean_difference": -1.8, "mean_absolute_difference_as_percent_of_the_mean_size": 12.5, "mean_absolute_difference_in_changes_between_members_as_percent_of_their_mean_size": 91.8}}}, {"quantity": "the polarisation that reverses by the tetragonal structure, in μC/cm²", "methods_and_checks": ["DFT, from structures that the learned potential PET-MAD proposed. Each semilocal functional has its own relaxations, and any other method is a single point on those of r²SCAN+rVV10. A film is a bulk cell, strained from its own composition's stress-free polar phase. The nearest checks against measurements follow, for r²SCAN+rVV10. The polarisation by the tetragonal route, against spontaneous ones inferred from Y-doped HfO2 films: 12% off on 3 values (mark 20%). This met our marks. That polarisation, against √3 times the remanent one of (111) HfO2 films with Ce, Y or Zr: 2.1 times as large on 5 values (mark 20%); the changes are 46% off; 2 of 2 go the right way. This missed our marks. A remanent value counts only the part of a film that is polar and switches."], "members": [{"member": "-3%", "r²SCAN+rVV10": 54.4, "r²SCAN": 53.2, "PBEsol": 54.9, "LDA": 55.5}, {"member": "-2%", "r²SCAN+rVV10": 51.5, "r²SCAN": 49.8, "PBEsol": 52.1, "LDA": 53.1}, {"member": "-1%", "r²SCAN+rVV10": 47.6, "r²SCAN": 45.6, "PBEsol": 48.3, "LDA": 50.5}, {"member": "0%", "r²SCAN+rVV10": 43.3, "r²SCAN": 41.0, "PBEsol": 44.8, "LDA": 47.3}, {"member": "1%", "r²SCAN+rVV10": 39.4, "r²SCAN": 36.7, "PBEsol": 41.0, "LDA": 44.2}, {"member": "2%", "note": "The polar phase isn't kept in r²SCAN.", "r²SCAN+rVV10": 34.9, "PBEsol": 36.7, "LDA": 40.7}, {"member": "3%", "note": "No value, as the polar phase distorted past our own limits for counting it as that phase, or changed its variant."}], "agreement": {"margin": 0.3, "all methods": {"on_each_member's_sign": {"agree": 6, "disagree": 0}, "on_each_pair's_order": {"agree": 15, "disagree": 0}}, "PBEsol against r²SCAN+rVV10": {"on_each_member's_sign": {"agree": 6, "disagree": 0}, "on_each_pair's_order": {"agree": 15, "disagree": 0}, "mean_difference": 1.12, "mean_absolute_difference_as_percent_of_the_mean_size": 2.5, "mean_absolute_difference_in_changes_between_members_as_percent_of_their_mean_size": 7.5}, "LDA against r²SCAN+rVV10": {"on_each_member's_sign": {"agree": 6, "disagree": 0}, "on_each_pair's_order": {"agree": 15, "disagree": 0}, "mean_difference": 3.37, "mean_absolute_difference_as_percent_of_the_mean_size": 7.5, "mean_absolute_difference_in_changes_between_members_as_percent_of_their_mean_size": 24.8}, "r²SCAN against r²SCAN+rVV10": {"on_each_member's_sign": {"agree": 5, "disagree": 0}, "on_each_pair's_order": {"agree": 10, "disagree": 0}, "mean_difference": -1.98, "mean_absolute_difference_as_percent_of_the_mean_size": 4.2, "mean_absolute_difference_in_changes_between_members_as_percent_of_their_mean_size": 9.4}}}, {"quantity": "the polarisation that reverses across the cation planes, in μC/cm²", "methods_and_checks": ["DFT, from structures that the learned potential PET-MAD proposed. Each semilocal functional has its own relaxations, and any other method is a single point on those of r²SCAN+rVV10. A film is a bulk cell, strained from its own composition's stress-free polar phase. The nearest checks against measurements follow, for r²SCAN+rVV10. The polarisation by the tetragonal route, against spontaneous ones inferred from Y-doped HfO2 films: 12% off on 3 values (mark 20%). This met our marks. That polarisation, against √3 times the remanent one of (111) HfO2 films with Ce, Y or Zr: 2.1 times as large on 5 values (mark 20%); the changes are 46% off; 2 of 2 go the right way. This missed our marks. A remanent value counts only the part of a film that is polar and switches."], "members": [{"member": "-3%", "r²SCAN+rVV10": 70.4, "r²SCAN": 70.8, "PBEsol": 70.0, "LDA": 71.7}, {"member": "-2%", "r²SCAN+rVV10": 70.8, "r²SCAN": 71.5, "PBEsol": 70.2, "LDA": 71.4}, {"member": "-1%", "r²SCAN+rVV10": 71.4, "r²SCAN": 72.6, "PBEsol": 70.6, "LDA": 71.1}, {"member": "0%", "r²SCAN+rVV10": 72.6, "r²SCAN": 74.1, "PBEsol": 71.4, "LDA": 71.0}, {"member": "1%", "r²SCAN+rVV10": 74.2, "r²SCAN": 76.1, "PBEsol": 72.8, "LDA": 71.6}, {"member": "2%", "note": "The polar phase isn't kept in r²SCAN.", "r²SCAN+rVV10": 76.1, "PBEsol": 74.7, "LDA": 72.8}, {"member": "3%", "note": "No value, as the polar phase distorted past our own limits for counting it as that phase, or changed its variant."}], "agreement": {"margin": 0.3, "all methods": {"on_each_member's_sign": {"agree": 6, "disagree": 0}, "on_each_pair's_order": {"agree": 7, "disagree": 3, "too_close_to_tell": 5}}, "PBEsol against r²SCAN+rVV10": {"on_each_member's_sign": {"agree": 6, "disagree": 0}, "on_each_pair's_order": {"agree": 14, "disagree": 0, "too_close_to_tell": 1}, "mean_difference": -0.967, "mean_absolute_difference_as_percent_of_the_mean_size": 1.3, "mean_absolute_difference_in_changes_between_members_as_percent_of_their_mean_size": 19.5}, "LDA against r²SCAN+rVV10": {"on_each_member's_sign": {"agree": 6, "disagree": 0}, "on_each_pair's_order": {"agree": 7, "disagree": 3, "too_close_to_tell": 5}, "mean_difference": -0.983, "mean_absolute_difference_as_percent_of_the_mean_size": 2.2, "mean_absolute_difference_in_changes_between_members_as_percent_of_their_mean_size": 85.0}, "r²SCAN against r²SCAN+rVV10": {"on_each_member's_sign": {"agree": 5, "disagree": 0}, "on_each_pair's_order": {"agree": 10, "disagree": 0}, "mean_difference": 1.14, "mean_absolute_difference_as_percent_of_the_mean_size": 1.6, "mean_absolute_difference_in_changes_between_members_as_percent_of_their_mean_size": 40.4}}}]}